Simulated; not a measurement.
{"fragment": "AlClF2", "formula": "AlClF2", "face": "Al₃Ta(110)", "about": "Part of a network of reactions for the thermal atomic layer deposition of Al3Ta on itself. The slab was cut from the crystal at rev-vdW-DF2's lattice (a = 3.846, c = 8.550 Å), and is 8.1 Å thick, with its lowest 57% of atoms held and Al outermost. In rev-vdW-DF2 it had the lowest surface energy of 23 endings of 9 low-index faces that aren't polar, each in its smallest cell, at chemical potentials midway between those of the film's equilibria with its two neighbouring solids. In rev-vdW-DF2's tests of this slab with Cl, CO and an adatom, a finer k-mesh than the energies' moved an energy of adsorption by up to 0.01 eV (0.7%), a wider cell (where the site was the same) by 0.01 eV (0.6%), and more held layers by 0.04 eV (2.3%), where the percentages are of those energies' mean size.", "method": "Plane-wave PAW DFT. rev-vdW-DF2 made the structures and vibrations, from starts that learned potentials proposed, and r²SCAN+rVV10, optB88-vdW and RPBE are single points on those structures. optB88-vdW is close kin to rev-vdW-DF2, so their agreement shows little, and RPBE has no dispersion, so it binds large fragments too weakly. A star marks what is adsorbed. Each fragment is alone in its cell on a clean face, where a film that grows is crowded and rough. Energies are electronic, with no zero-point energy unless they say so. The slab is Al66Ta18, with its lowest 48 atoms held, in a cell of 1.40 nm² by 25 Å, with a dipole correction. Its k-mesh is 2×2 shifted for structures and 3×3 for energies, which are extrapolated from a Gaussian smearing of 0.2 eV. Each energy had a search for lower electronic states. rev-vdW-DF2's also tested for a magnet, and the other methods have spin only where it found one. Free molecules and solids were relaxed in rev-vdW-DF2 too, in cells and meshes of their own, and each method has one cutoff for them and the slab. Atoms count as bonded within 1.22 times the sum of their covalent radii plus 0.1 Å, and hollows of different stacking aren't told apart. Wavenumbers are with the slab held still, so by the reduced mass the stretch of a bond to one of its atoms is too low, by up to about half where that atom is much the lighter.", "search": "The learned potential PET-MAD relaxed 112 starts, which were made by docking it at random sites. It then tried 64 changes to the lowest. Another learned potential relaxed 144 more starts. DFT relaxed 5 of the proposed structures.", "known_errors": ["Against 9 binding energies of H, O and small molecules on Ru, Rh and Ir, derived from measurements, the mean absolute error was 0.33 eV (29% of the mean size) in rev-vdW-DF2, 0.49 (43%) in r²SCAN+rVV10, 0.33 (29%) in optB88-vdW and 0.29 (25%) in RPBE. In rev-vdW-DF2, all of them were too strong. RPBE's error is mostly that of NH₃ and two alkanes, which it binds too weakly or not at all. In rev-vdW-DF2, 7 differences between them of over 0.2 eV (0.61 on average) were 25% off, and 100% had the right sign. So rev-vdW-DF2 missed our pass mark (0.2 eV and 25%, with differences under 50% off and 85% right in sign). Trends between faces are barely tested. No measured case had a halogen, a precursor or a large ligand, or was on Mo or a compound.", "In all 26 whole reactions that were checked against tabulated enthalpies (of metal halides, carbonyls and RuO₄), all four methods put the way from the gaseous precursor to the film too far uphill, by a mean 1.6 to 1.9 eV a molecule (47% to 57% of the mean size). Their spread doesn't show this error, and how it's shared among the steps is unknown.", "A random 75 early fragments were searched again, about three times as hard and from another seed. In rev-vdW-DF2 that found a state over 0.1 eV lower (3% of a mean formation energy) in 6 of them, by at most 0.8 eV. The larger ones among them had had about 50 to 65 starts on PET-MAD, where later ones have 112."], "first_starts_that_became_something_else_on_PET-MAD": {"AlF2* + Cl*": 13, "AlF* + Cl* + F*": 1, "AlClF* + F*": 1}, "adsorption_energy_eV": {"reaction": "AlClF2(g) → AlClF2*", "rev-vdW-DF2": -2.43, "r²SCAN+rVV10": -2.7, "optB88-vdW": -2.45, "RPBE": -1.75, "range": "0.95 eV, 41% of their mean size (0.27 eV without RPBE)", "signs": "agree"}, "formation_energy_eV": {"reaction": "Al(solid) + HCl(g) + 2 HF(g) → AlClF2* + 1.5 H2(g)", "rev-vdW-DF2": -5.92, "r²SCAN+rVV10": -6.28, "optB88-vdW": -6.26, "RPBE": -5.07, "range": "1.21 eV, 21% of their mean size (0.36 eV without RPBE)", "signs": "agree"}, "desorption": {"about": "Whole, by detailed balance with an ideal gas, assuming that every collision sticks with no barrier, on 15 sites a nm². It may react sooner. The adsorbate's atoms vibrate harmonically on a rigid slab, with imaginary modes and those under 50 cm⁻¹ raised to that, which understates the entropy of what is loosely bound.", "°C": [200, 300, 400], "rev-vdW-DF2_zero_point_change_on_adsorbing_eV": 0.01, "free_energy_of_adsorption_at_10_Pa_eV": {"rev-vdW-DF2": [-1.12, -0.85, -0.59], "r²SCAN+rVV10": [-1.38, -1.12, -0.86], "optB88-vdW": [-1.13, -0.87, -0.61], "RPBE": [-0.44, -0.17, 0.09]}, "log10_rate_constant_per_s": {"rev-vdW-DF2": [-8.0, -3.6, -0.6], "r²SCAN+rVV10": [-10.8, -6.0, -2.6], "optB88-vdW": [-8.2, -3.8, -0.7], "RPBE": [-0.7, 2.4, 4.5], "range": [10.1, 8.4, 7.1], "range_without_RPBE": [2.8, 2.4, 2.0]}}, "in_rev-vdW-DF2": {"bonded": "Al to 4 Al and 1 Ta; F to 1 Al (×2)", "bonds_to_the_slab_Å": {"Al1–Ta(s)": [2.74], "Al1–Al(s)": [2.82, 2.82, 3.08, 3.08], "F3–Al(s)": [1.92], "F4–Al(s)": [1.92]}, "own_bonds_Å": {"Al1–Cl2": 2.14, "Al1–F3": 1.83, "Al1–F4": 1.83}, "bader_charge_e": -0.95, "bader_charges_e": {"Al1": 1.79, "Cl2": -0.82, "F3": -0.96, "F4": -0.96}, "work_function_eV": {"clean": 4.01, "with_it": 4.53}, "d_band_centre_of_the_bonded_atoms_when_clean_eV": 0.47, "largest_move_of_a_slab_atom_Å": 0.12, "wavenumbers_cm-1": "50 65 112 120 190 206 206 288 341 457 502 503", "poses_and_their_eV_above_it_on_the_structures_mesh": [["Al to 4 Al and 1 Ta; F to 1 Al (×2)", 0.0], ["Al to 2 Al and 1 Ta; F to 1 Al (×2)", 0.04], ["Al to 4 Al and 1 Ta; Cl to 1 Al; F to 1 Al", 0.12]], "structure_Å": "Al1 0.00 0.00 1.48; Cl2 1.51 0.00 3.00; F3 -1.08 -1.42 1.88; F4 -1.08 1.43 1.88; Ta(s) 0.22 0.00 -1.25; Al(s) 1.60 -2.13 -0.06; Al(s) -1.21 2.15 0.11; Al(s) -1.21 -2.15 0.11; Al(s) 1.60 2.14 -0.06"}, "run_times": ["a search for a fragment's poses with the learned potential PET-MAD (88 atoms): 601 s on 16 vCPUs (Intel Xeon).", "relaxations with a learned potential, and not DFT (88 atoms): 17 s on one shared H100.", "rev-vdW-DF2 relaxation of a slab, 6 runs (84 to 88 atoms): 35 to 155 s each on 16 vCPUs (AMD EPYC, Intel Xeon).", "rev-vdW-DF2 single point on a slab, with a search for lower electronic states, 4 runs (84 to 88 atoms): 18 to 240 s each on 16 vCPUs (AMD EPYC).", "r²SCAN+rVV10 single point on a slab, with a search for lower electronic states, 2 runs (84 to 88 atoms): 120 to 126 s each on 16 vCPUs (AMD EPYC).", "optB88-vdW single point on a slab, with a search for lower electronic states, 2 runs (84 to 88 atoms): 29 to 56 s each on 16 vCPUs (AMD EPYC).", "RPBE single point on a slab, with a search for lower electronic states, 2 runs (84 to 88 atoms): 28 to 50 s each on 16 vCPUs (AMD EPYC, Intel Xeon).", "rev-vdW-DF2 force constants of an adsorbate by finite differences in the DFT code (88 atoms): 1,514 s on 16 vCPUs (Intel Xeon)."]}